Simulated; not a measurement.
{"formula": "Fe5Sn(PO4)6", "space_group": "R3", "property": "relaxed structure and formation energy", "method": {"name": "r²SCAN+U (U = 2.5 eV on Fe)", "program": "dft", "known_error": "On oxides and halides with a U in our tests, it missed measured formation enthalpies by 0.03 eV per atom and volumes by 1% on average. Its competing phases and elements may have used any of our builds. Put on one zero, their energies agreed within 0.13 meV per atom in nine of ten, but about one magnetic run in fifty ended in another state."}, "notes": ["A learned potential took the relaxation's first steps, and DFT finished it. No distortion of lower symmetry was looked for, except any that an order of spins or orbitals brings, so the crystal may be unstable against one.", "The values with spin–orbit coupling rest on a further run, with no atom moved and the spins started along c. All the others leave it out.", "The hull is built from a list of measured and predicted phases of these elements, in the same method. Most of those were relaxed by a learned potential and then loosely by DFT, which in a few left the potential's cell as it was.", "The energies of the metals with a U, and of O₂, F₂ and Cl₂, each have a shift that is fitted to measured formation enthalpies.", "A label such as Fe1 counts that element's sites, in the structure's order.", "The formation energy is relative to Fe's fitted energy, grey Sn, black P (measured enthalpies usually start from red P or else from white P, which lies higher) and O₂'s fitted energy.", "In our tests on oxides, the gap in r²SCAN with a U missed measured ones by 0.5 eV on average, and was about as often too wide as too narrow.", "r²SCAN+U can choose the wrong magnetic order, or give one to a crystal that really has none."], "caution": "Some of these results are doubtful; see the notes after them.", "structure": {"cell": {"a": 8.611, "c": 20.497}, "sites": [["Fe", "3a", 0, 0, 0], ["Fe", "3a", 0, 0, 0.1395], ["Fe", "3a", 0, 0, 0.3479], ["Fe", "3a", 0, 0, 0.4948], ["Fe", "3a", 0, 0, 0.6421], ["Sn", "3a", 0, 0, 0.8535], ["P", "9b", 0.0055, 0.7081, 0.2438], ["P", "9b", 0.0365, 0.366, 0.4128], ["O", "9b", 0.0026, 0.2053, 0.809], ["O", "9b", 0.0104, 0.8273, 0.9212], ["O", "9b", 0.0157, 0.1768, 0.4225], ["O", "9b", 0.0152, 0.8106, 0.3051], ["O", "9b", 0.1391, 0.6746, 0.8494], ["O", "9b", 0.1453, 0.4647, 0.3534], ["O", "9b", 0.1608, 0.4843, 0.7377], ["O", "9b", 0.172, 0.6836, 0.2342]], "relaxed_in": "r²SCAN+U (U = 2.5 eV on Fe)", "before_relaxation": {"source": "a calculated one from the Materials Project", "space_group": "R3", "cell": {"a": 8.688, "c": 20.763}, "sites": [["Fe", "3a", 0, 0, 0], ["Fe", "3a", 0, 0, 0.1404], ["Fe", "3a", 0, 0, 0.3486], ["Fe", "3a", 0, 0, 0.4949], ["Fe", "3a", 0, 0, 0.6416], ["Sn", "3a", 0, 0, 0.8526], ["P", "9b", 0.0045, 0.7081, 0.2444], ["P", "9b", 0.0358, 0.3665, 0.4123], ["O", "9b", 0.0031, 0.2067, 0.8084], ["O", "9b", 0.0122, 0.8289, 0.9213], ["O", "9b", 0.0132, 0.1764, 0.4218], ["O", "9b", 0.0137, 0.8096, 0.3054], ["O", "9b", 0.1398, 0.6746, 0.8504], ["O", "9b", 0.1442, 0.4653, 0.3533], ["O", "9b", 0.1626, 0.4852, 0.7379], ["O", "9b", 0.1703, 0.6822, 0.2348]]}}, "values": {"formation_energy_eV_per_atom": -2.188, "energy_above_hull_meV_per_atom": 30, "band_gap_eV": 0.79, "gap_is_direct": true, "least_direct_gap_eV": 0.79, "density_g_per_cm3": 3.66, "volume_Å3_per_atom": 12.19, "magnetic_order": "ferrimagnetic", "kind_of_order_is_decided_in_this_method": true, "net_moment_μB_per_formula_unit": 4.0, "formation_energy_with_spin_orbit_eV_per_atom": -2.187, "band_gap_with_spin_orbit_eV": 0.74, "dimensions_of_bonding": 3, "is_polar": true, "nearest_neighbours_Å": {"P–O": 1.51, "Fe–O": 1.91, "Sn–O": 1.98}, "neighbours": {"Fe1": "6 O (3 at 2.11 and 3 at 2.23 Å) [FeO₆ octahedron, angles 73 to 105°]", "Fe2, Fe3 and Fe5": "6 O at 1.91 to 2.12 Å [FeO₆ octahedron, uneven bonds, angles 73 to 101°]", "Fe4": "6 O (3 at 2.08 and 3 at 2.09 Å)", "Sn": "6 O (3 at 1.98 and 3 at 2.07 Å) [SnO₆ octahedron, angles 80 to 100°]", "P1 and P2": "4 O at 1.51 to 1.57 Å", "O1": "1 P at 1.53 Å and 1 Sn at 1.98 Å (P–O–Sn 150°)", "O2": "1 P at 1.57 Å, 1 Sn at 2.07 Å and 1 Fe at 2.23 Å", "O3, O7 and O8": "1 P at 1.54 to 1.56 Å and 2 Fe at 2.07 to 2.12 Å", "O4, O5 and O6": "1 P at 1.51 Å and 1 Fe at 1.91 to 1.92 Å (P–O–Fe 150 to 154°)"}, "shortest_distances_of_other_pairs_Å": {"Fe–Fe": 2.86, "Fe–Sn": 3.0}, "lowest_mixture_of_other_formulas": [{"formula": "FePO4", "space_group": "P-1", "share_of_atoms": 0.444, "formation_energy_eV_per_atom": -2.197, "structure_is_from": "the Materials Project"}, {"formula": "Fe7(PO4)6", "space_group": "P-1", "share_of_atoms": 0.343, "formation_energy_eV_per_atom": -2.199, "structure_is_from": "the Materials Project"}, {"formula": "SnP2O7", "space_group": "P-1", "share_of_atoms": 0.185, "formation_energy_eV_per_atom": -2.341, "structure_is_from": "the Materials Project"}, {"formula": "SnO2", "space_group": "P4_2/mnm", "share_of_atoms": 0.028, "formation_energy_eV_per_atom": -1.968, "structure_is_from": "the Materials Project"}], "energy_above_that_mixture_meV_per_atom": 30}, "notes_on_the_results": {"notes": ["Through its 6 O, Fe1 shares faces with 1 Fe and 1 Sn, and corners with 6 P. Through their 6 O, Fe2, Fe3 and Fe5 each share a face with 1 Fe, and corners with 6 P. Through its 6 O, Fe4 shares faces with 2 Fe, and corners with 6 P. Through its 6 O, Sn shares a face with 1 Fe, and corners with 6 P. Through its 4 O, each P shares corners with 5 Fe and 1 Sn.", "The FePO₄ in the mixture lies 17 meV per atom below a measured form, which is in space group P3_121 (COD 1518115).", "No other structure of this formula was found to lie lower.", "Occupations of the d shells' natural orbitals, out of 1 for each spin, with U = 2.5 eV on Fe: Fe1, majority 1.00 × 2, 0.99 × 3 and minority 0.97, 0.09, 0.08, 0.03, 0.02; Fe2, majority 1.00, 0.99 × 4 and minority 0.21 × 2, 0.10 × 2, 0.08; Fe3, majority 1.00, 0.99 × 4 and minority 0.21 × 2, 0.11 × 2, 0.08; Fe4, majority 0.99 × 5 and minority 0.23 × 2, 0.09 × 2, 0.04. Other sites are left out.", "The electrons with a U may settle in several states, and this is the lowest that a search found in this cell. The orbitals with a U have less symmetry than the starting structure, and the atoms were free to follow.", "The band gap is direct, at the zone-boundary point k = (0.5, 0, 0.5). Both edges of the gap belong to the minority spin. The conduction bands are as low at Γ, to within 0.01 eV. Here k is in the reciprocal axes of the conventional cell."]}, "run_times": {"relaxation_and_ground_state": ["The learned potential PET-OMat, first guess at the structure, which DFT may not use (36 atoms): 12 s on 4 vCPUs (AMD EPYC).", "r²SCAN+U single point, 51 runs: from 14 s (36 atoms, 3×3×3 k-mesh, spin-polarised) to 7.7 min (36 atoms, 192 k-points, spin-polarised) on 16 vCPUs (AMD EPYC), summing to 58 min.", "r²SCAN+U search for the lowest filling of the orbitals, 3 runs (36 atoms, spin-polarised, light settings): from 1.8 min to 21 min (both of those: 8 k-points) on 4 vCPUs (AMD EPYC), summing to 37 min.", "r²SCAN+U relaxation, 7 runs (36 atoms, spin-polarised): from 2.8 min (50 k-points, 7 steps) to 8.4 min (48 k-points, 12 steps) on 16 vCPUs (AMD EPYC), summing to 42 min.", "r²SCAN+U single point with band energies, 3 runs (36 atoms, spin-polarised): from 40 s (3×3×3 k-mesh, bands at 18 k-points) to 5.0 min (108 k-points, bands at 230 k-points) on 16 vCPUs (AMD EPYC), summing to 8.0 min.", "r²SCAN+U+SOC single point with band energies (36 atoms, 3×3×3 k-mesh, bands at 18 k-points): 1.9 min on 16 vCPUs (AMD EPYC).", "Together these used 32 vCPU-hours."]}}